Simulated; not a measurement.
{"formula": "RbMnCl3", "space_group": "P6_3/mmc", "property": "refractive index and optical absorption", "method": {"name": "r²SCAN+U+rVV10 by independent particles, moved to HSE06's gap, without excitons, local fields, phonons or spin–orbit coupling", "program": "dft", "known_error": "We have no test on magnets, and in our tests on 54 other crystals with direct gaps over 1.2 eV, it missed the refractive index measured below the gap by 3% on average."}, "notes": ["In a magnet one shift for all transitions is crude, and those within an ion's own shell, which colour many such crystals, are missing.", "The onsets share the error of HSE06's gap. We have no test on such salts of divalent manganese, and in our tests on ten ionic halides without moments, to which it gave 4 to 6 eV, HSE06 was 1.1 to 2.6 eV narrower than the measured band gap.", "The remaining notes are on the crystal's structure and ground state.", "In our tests on five chlorides and bromides, the gap in r²SCAN with a U was up to 1.5 eV too narrow.", "r²SCAN+U+rVV10 can choose the wrong magnetic order, or give one to a crystal that really has none."], "structure": {"cell": {"a": 7.115, "c": 17.742}, "sites": [["Rb", "2b", 0, 0, 0.25], ["Rb", "4f", "1/3", "2/3", 0.086], ["Mn", "2a", 0, 0, 0], ["Mn", "4f", "1/3", "2/3", 0.6614], ["Cl", "6h", 0.5042, 0.0084, 0.25], ["Cl", "12k", 0.1659, 0.3318, 0.5821]], "relaxed_in": "r²SCAN+U+rVV10 (U = 1.7 eV on Mn)", "starting_structure": "a calculated one from the Materials Project"}, "values": {"refractive_index_at_long_wavelengths": 1.73, "electronic_permittivity": 3.01, "refractive_index_at_589_nm": 1.76, "refractive_index_at_589_nm_by_polarisation": {"across c": 1.76, "along c": 1.77}, "birefringence_at_long_wavelengths": 0.008, "birefringence_at_589_nm": 0.008, "abbe_number": 40, "onset_of_direct_absorption_at_1_per_μm_eV": 5.53, "onset_above_band_gap_eV": 0.02, "onset_of_direct_absorption_at_10_per_μm_eV": 5.68, "direct_absorption_at_589_nm_per_μm": 0, "efficiency_of_an_ideal_solar_cell_0.5_μm_thick_by_direct_absorption_percent": 0.0}, "measured": ["Measured: refractive index 1.6923 (hexagonal, at 579.1 nm, in the basal plane).", "Measured: refractive index 1.6869 (hexagonal, at 643.3 nm, in the basal plane).", "Measured: refractive index 1.7099 (hexagonal, at 546.1 nm, along c).", "Measured: refractive index 1.6898 (hexagonal, at 605 nm, in the basal plane).", "Measured: refractive index 1.7005 (hexagonal, at 643.3 nm, along c).", "Measured: refractive index 1.696 (hexagonal, at 546.1 nm, in the basal plane).", "Measured: refractive index 1.7062 (hexagonal, at 579.1 nm, along c)."], "ground_state": {"method": "r²SCAN+U+rVV10", "program": "dft", "energy_above_hull_meV_per_atom": 0, "magnetic_order": "antiferromagnetic"}, "notes_on_the_results": {"notes": ["Every transition is moved up by 0.85 eV, which makes the least direct gap 5.53 eV, as in HSE06. The band gap in HSE06 is 5.51 eV, and without phonons nothing is absorbed between the two.", "The transition across r²SCAN+U+rVV10's least direct gap, at A, is weak: its Kane energy 2|p|²/m is 0.33 eV, as a mean over polarisations (0.49 across c and 0.00 along c). Several states lie at each end, and the Kane energy is summed over those at one end. The first transition at that point whose mean Kane energy is 1 eV or more lies 0.78 eV higher.", "Some polarisation reaches 1 per μm at 5.53 eV, and at 5.63 eV all of them do, a spread of 0.11 eV. By axis, it is first reached at 5.53 eV across c and 5.63 eV along c.", "Up to 13 eV, the mean ε₂, smoothed by 0.1 eV, has peaks of 1.1 at 6.2 eV, 3.8 at 6.9 eV and 4.0 at 10.0 eV."]}, "run_times": {"this_property": ["HSE06 single point with band energies (30 atoms, 18 k-points, bands at 3 k-points, spin-polarised): 70 s on 32 vCPUs (AMD EPYC).", "r²SCAN+U+rVV10 single point with independent-particle optics (30 atoms, 81 k-points, 305 bands, k·p interpolation between the k-points, spin-polarised): 2.1 min on 16 vCPUs (AMD EPYC).", "r²SCAN+U+rVV10 single point with independent-particle optics (30 atoms, 81 k-points, 1 k-point for the optics, 109 empty bands, spin-polarised): 76 s on 16 vCPUs (AMD EPYC).", "Together these used 91 vCPU-minutes."]}}